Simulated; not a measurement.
{"formula": "Ca3Hf2TiAs6", "space_group": "C2/m", "property": "band gap", "method": {"name": "HSE06, without phonons or spin–orbit coupling", "program": "dft", "known_error": "In our tests HSE06 closed several narrow gaps, of up to 0.3 eV, and an optical one of 0.75 eV. A zero can also be false where the real crystal has a lower symmetry."}, "structure": {"cell": {"a": 6.758, "b": 11.71, "c": 7.118, "beta": 108.48}, "sites": [["Ca", "2a", 0, 0, 0], ["Ca", "4g", 0, 0.3317, 0], ["Hf", "4h", 0, 0.1663, 0.5], ["Ti", "2d", 0, 0.5, 0.5], ["As", "4i", 0.2474, 0, 0.721], ["As", "8j", 0.2365, 0.3367, 0.7202]], "relaxed_in": "r²SCAN", "starting_structure": "a calculated one from the Alexandria database"}, "values": {"band_gap_eV": 0.0}, "ground_state": {"method": "r²SCAN", "program": "dft", "energy_above_hull_meV_per_atom": 7, "band_gap_eV": 0.0, "band_gap_with_spin_orbit_eV": 0.0, "magnetic_order": "none"}, "run_times": {"this_property": ["HSE06 single point with band energies (12 atoms, 4×4×4 k-mesh, bands at 1 k-point): 37 s on 16 vCPUs (AMD EPYC)."]}}